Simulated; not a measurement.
{"formula": "MnZr4S8", "space_group": "F-43m", "property": "plasma frequency and Fermi velocity", "method": {"name": "r²SCAN", "program": "The DFT code and BoltzTraP2 26.3.1", "known_error": "In our tests on 28 metals, its plasma frequencies missed the measured ones by 13% in the median and were mostly too high, most of all in the magnets Fe and FeSn, at 1.7 and 2.6 times the measured."}, "notes": ["BoltzTraP2 interpolated the bands from 655 irreducible k-points. The sums over the Fermi surface are at 300 K, without spin–orbit coupling, averaged over magnetic domains. The plasma frequency is Drude's, unscreened. All electrons are taken to have one mean free path λ, which isn't calculated. Correlations that make electrons heavier are left out.", "These are the figures of the magnetic order that is given, and can change much with that order.", "The remaining notes are on the crystal's structure and ground state.", "Without a U, r²SCAN can turn an insulating sulfide or selenide with moments into a metal, as r²SCAN did GaV₄S₈ in our tests, though most such metals had no gap in HSE06 either.", "r²SCAN can give a metal moments that are too large, or that the real one lacks, and can choose the wrong order."], "values": {"plasma_frequency_eV": 2.24, "rms_fermi_velocity_1e5_m_per_s": 2.91, "resistivity_times_mean_free_path_1e-16_ohm_m2": 31.1}, "structure": {"cell": {"a": 10.541}, "sites": [["Mn", "4a", 0, 0, 0], ["Zr", "16e", 0.3804, 0.3804, 0.3804], ["S", "16e", 0.1309, 0.1309, 0.1309], ["S", "16e", 0.6215, 0.6215, 0.6215]], "relaxed_in": "r²SCAN", "starting_structure": "a calculated one, made by putting other elements into a structure from the Materials Project or the Crystallography Open Database and relaxing it with the learned potential PET-OMat"}, "ground_state": {"method": "r²SCAN", "program": "dft", "energy_above_hull_meV_per_atom": 14, "magnetic_order": "antiferromagnetic"}, "notes_on_the_results": {"notes": ["On their own k-mesh, these sums have 0.51 states per eV and atom at the Fermi level."]}, "run_times": {"this_property": ["r²SCAN single point with band energies, 10 runs (26 atoms, 216 k-points, spin-polarised): from 55 s (bands at 24 k-points) to 3.8 min (bands at 320 k-points) on 16 vCPUs (AMD EPYC), summing to 27 min.", "BoltzTraP2, band interpolation and Boltzmann transport, 5 runs (26 atoms): from 3 s (14 bands, 24 irreducible k-points) to 6 s (16 bands, 655 irreducible k-points) on 4 vCPUs (AMD EPYC), summing to 18 s.", "Together these used 7.2 vCPU-hours."]}}